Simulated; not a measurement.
{"formula": "Tl2Cr2TeSe6", "space_group": "C2/m", "property": "orbital make-up of the electronic states", "method": {"name": "r²SCAN+rVV10, with Löwdin's projections of the states", "program": "our DFT code", "known_error": "In our tests on 61 crystals, our DFT code and VASP agreed within 0.05 eV on a centre and 1 point on a share nine times in ten, but another choice of orbitals often changes a share by 10 to 60% of itself, and typically moves a centre by 0.1 eV, or by 0.3 for an early metal's d and 0.7 for a metal's p."}, "notes": ["Our DFT code projects the states on free atoms' orbitals, made orthogonal by Löwdin's method, and our own script averages over energy, so counts and shares are approximate.", "A shell's centre is the mean energy of the middle 80% of its filled states, over all its element's atoms, and its marks are the means around their 10% and 90% points. Its count includes its share of the bonds, so a formally empty shell has one too.", "Energies are from the valence-band top, and states are counted down to −17 eV. A shell may have gaps between its marks, so its centre is a mean and needn't be a level. Weight in a distant band can pull a mark far out, and the centre too.", "The shares of the highest filled and the lowest empty state are means over any states that are degenerate with them. Those within 0.3 eV can differ, since a flatter band nearby can outweigh that state.", "The rest of the states lies in shells that aren't named, such as most elements' outer s, or in no orbital, as between the atoms. Most metals' empty p shells aren't projected on, so their neighbours' counts and shares take in part of that weight.", "These states are calculated without spin–orbit coupling, which would split Se 4p, Te 5p and Tl 6p, and could mix or swap the make-up of the band edges.", "The remaining notes are on the crystal's structure and ground state.", "The ground state's two gaps alone don't show whether spin–orbit coupling has inverted the bands.", "r²SCAN+rVV10 can choose the wrong magnetic order, or give one to a crystal that really has none."], "caution": "The crystal's structure or ground state is in some doubt; see the notes after the results.", "structure": {"cell": {"a": 6.586, "b": 11.421, "c": 7.888, "beta": 104.95}, "sites": [["Tl", "4g", 0, 0.1573, 0], ["Cr", "4h", 0, 0.3321, 0.5], ["Te", "2c", 0, 0, 0.5], ["Se", "4i", 0.3033, 0, 0.3098], ["Se", "8j", 0.2392, 0.1776, 0.6909]], "relaxed_in": "r²SCAN+rVV10", "starting_structure": "a calculated one from the Alexandria database"}, "values": {"filled_shells": {"Tl 6s": {"electrons_per_atom": 1.9, "centre_eV": -5.47, "lower_mark_eV": -7.0, "upper_mark_eV": -1.9}, "Tl 6p": {"electrons_per_atom": 1.0, "centre_eV": null, "lower_mark_eV": null, "upper_mark_eV": -1.6}, "Cr 3d": {"electrons_per_atom": 4.7, "centre_eV": -2.66, "lower_mark_eV": -4.9, "upper_mark_eV": -1.5}, "Te 5s": {"electrons_per_atom": 2.0, "centre_eV": -11.97, "lower_mark_eV": -15.3, "upper_mark_eV": -3.1}, "Te 5p": {"electrons_per_atom": 3.2, "centre_eV": null, "lower_mark_eV": null, "upper_mark_eV": -2.9}, "Se 4p": {"electrons_per_atom": 4.5, "centre_eV": -3.25, "lower_mark_eV": -5.8, "upper_mark_eV": -1.4}}, "shares_within_0.3_eV_of_the_valence_band_top_percent": {"Se 4p": 62, "Cr 3d": 18, "Te 5s": 8, "Tl 6s": 5, "Tl 6p": 5, "Te 5p": 1, "the rest": 3}, "shares_within_0.3_eV_of_the_conduction_band_bottom_percent": {"Cr 3d": 41, "Tl 6p": 21, "Se 4p": 20, "Te 5p": 6, "Tl 6s": 1, "the rest": 11}, "shares_of_the_highest_filled_state_percent": {"Se 4p": 68, "Cr 3d": 16, "Te 5s": 8, "Tl 6s": 5, "Tl 6p": 2, "the rest": 2}, "shares_of_the_lowest_empty_state_percent": {"Cr 3d": 45, "Tl 6p": 22, "Se 4p": 21, "Te 5p": 9, "the rest": 4}, "other_spins_edge_below_the_valence_band_top_eV": 0.45, "other_spins_edge_above_the_conduction_band_bottom_eV": 0.3, "top_and_bottom_have_opposite_spins": false}, "ground_state": {"method": "r²SCAN+rVV10", "program": "our DFT code", "energy_above_hull_meV_per_atom": 14, "magnetic_order": "ferromagnetic"}, "notes_on_the_results": {"notes": ["Part of Tl 6p lies far down, among the s bands, which pull its lower mark down to −13.8 eV, and can pull its centre too, which comes out at −5.52 eV, so neither is given as a value.", "Part of Te 5p lies far down, among the s bands, which pull its lower mark down to −11.5 eV, and can pull its centre too, which comes out at −5.59 eV, so neither is given as a value.", "The remaining notes are on the crystal's structure and ground state.", "The gap depends on the magnetic order: on the k-points of the final runs in r²SCAN+rVV10, an order with opposed spins at +4.7 meV per Cr has a gap about 0.5 eV wider than the given order's.", "Calculated moments can open a gap as narrow as this crystal's in one that is really a metal, as r²SCAN's do in TaSe₂, though a real gap may also be wider."]}, "run_times": {"this_property": ["Our DFT code, r²SCAN+rVV10 single point with density of states (11 atoms, 144 k-points, 800-point k-mesh for the density of states, spin-polarised): 91 s on 16 vCPUs (Intel Xeon)."]}}